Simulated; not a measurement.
{"formula": "Co3Pd5", "space_group": "P4/mmm", "property": "relaxed structure and formation energy", "method": {"name": "r²SCAN", "program": "dft", "known_error": "On magnetic metals in our tests, it missed measured formation enthalpies by 0.08 eV per atom and volumes by 2% on average. Its competing phases and elements may have used one too. Put on one zero, their energies agreed within 0.13 meV per atom in nine of ten, but about one magnetic run in fifty ended in another state."}, "notes": ["A learned potential took the relaxation's first steps, and DFT finished it. No distortion of lower symmetry was looked for, except any that an order of spins or orbitals brings, so the crystal may be unstable against one.", "The hull is built from a list of measured and predicted phases of these elements, in the same method. Most of those were relaxed by a learned potential and then loosely by DFT, which in a few left the potential's cell as it was.", "In our tests the cohesive energies of 22 transition metals missed by 0.4 eV per atom on average, and a compound carries its elements' errors in proportion.", "The states at the Fermi level are averaged over about 0.1 eV.", "A label such as Co1 counts that element's sites, in the structure's order.", "The formation energy is relative to ferromagnetic fcc Co (lower in r²SCAN than its usual form) and fcc Pd (ferromagnetic in r²SCAN, unlike the real metal; the moments lower it by about 10 meV per atom).", "r²SCAN puts the magnetic metals Cr, Fe and Co too low in energy beside many of their compounds, so one that has been made can seem unstable, most of all where that element is among its competing phases. In our tests, the formation energies of CoSb, Co₂P, Zr₂Co, HfCo₂, FeGe, FeSi and Cr₃Si lay about 0.1 to 0.2 eV per atom above measured ones, but those of Pt's alloys with Cr or Fe (CrPt₃, FePt, FePt₃ and Fe₃Pt) lay about as far below.", "r²SCAN can give a metal moments that are too large, or that the real one lacks, and can choose the wrong order."], "values": {"formation_energy_eV_per_atom": -0.001, "energy_above_hull_meV_per_atom": 23, "cohesive_energy_eV_per_atom": 4.34, "band_gap_eV": 0.0, "states_at_fermi_level_per_eV_per_atom": 0.79, "unenhanced_sommerfeld_coefficient_mJ_per_K2_per_mol_of_atoms": 1.86, "density_g_per_cm3": 10.81, "volume_Å3_per_atom": 13.62, "magnetic_order": "ferromagnetic", "kind_of_order_is_decided_in_this_method": true, "net_moment_μB_per_formula_unit": 7.83, "dimensions_of_bonding": 3, "is_polar": false, "nearest_neighbours_Å": {"Co–Pd": 2.61}, "neighbours": {"Co1": "8 Pd at 2.62 Å and 4 Co at 2.69 Å [cuboctahedron]", "Co2": "8 Pd (4 at 2.61 and 4 at 2.66 Å) and 4 Co at 2.69 Å [cuboctahedron]", "Pd1": "8 Co at 2.66 Å and 4 Pd at 2.69 Å [cuboctahedron]", "Pd2": "4 Co at 2.61 Å and 8 Pd (4 at 2.69 and 4 at 2.83 Å) [cuboctahedron]", "Pd3": "4 Co at 2.62 Å and 8 Pd (4 at 2.69 and 4 at 2.83 Å) [cuboctahedron]"}, "lowest_mixture_of_other_formulas": [{"formula": "CoPd2", "space_group": "I4/mmm", "share_of_atoms": 0.938, "formation_energy_eV_per_atom": -0.025, "structure_is_from": "Alexandria"}, {"formula": "Co", "share_of_atoms": 0.062}], "energy_above_that_mixture_meV_per_atom": 23}, "structure": {"cell": {"a": 2.688, "c": 15.078}, "sites": [["Co", "1a", 0, 0, 0], ["Co", "2h", 0.5, 0.5, 0.377], ["Pd", "1b", 0, 0, 0.5], ["Pd", "2g", 0, 0, 0.2583], ["Pd", "2h", 0.5, 0.5, 0.1193]], "relaxed_in": "r²SCAN", "before_relaxation": {"source": "a calculated one from the Alexandria database", "space_group": "P4/mmm", "cell": {"a": 2.727, "c": 15.011}, "sites": [["Co", "1a", 0, 0, 0], ["Co", "2h", 0.5, 0.5, 0.3771], ["Pd", "1b", 0, 0, 0.5], ["Pd", "2g", 0, 0, 0.2593], ["Pd", "2h", 0.5, 0.5, 0.119]]}}, "notes_on_the_results": {"notes": ["Another structure of this formula, one built by analogy with a form of Mn₃Pd₅, in space group Cmmm, lies 29 meV per atom above the crystal.", "The relaxed crystal is itself among the listed phases, one from Alexandria."]}, "run_times": {"relaxation_and_ground_state": ["The learned potential PET-OMat, first guess at the structure, which DFT may not use (8 atoms): 9 s on 4 vCPUs (AMD EPYC).", "r²SCAN single point, 7 runs (8 atoms): from 8 s (72 k-points, spin-polarised) to 24 s (800 k-points, spin-polarised, light settings) on 4 vCPUs (AMD EPYC), summing to 98 s.", "r²SCAN single point, 6 runs (spin-polarised, light settings): from 13 s (16 atoms, 242 k-points) to 2.2 min (32 atoms, 200 k-points) on 16 vCPUs (AMD EPYC), summing to 5.5 min.", "r²SCAN relaxation, 3 runs (spin-polarised): from 16 s (8 atoms, 784 k-points, 4 steps) to 27 s (16 atoms, 196 k-points, 6 steps) on 16 vCPUs (AMD EPYC), summing to 61 s.", "r²SCAN single point (8 atoms, 484 k-points, spin-polarised, light settings): 21 s on 4 vCPUs (AMD EPYC).", "r²SCAN single point, 3 runs (spin-polarised): from 37 s (16 atoms, 242 k-points, light settings) to 75 s (8 atoms, 484 k-points, light settings) on 16 vCPUs (AMD EPYC), summing to 3.0 min.", "r²SCAN relaxation (16 atoms, 196 k-points, spin-polarised, 5 steps): 2.7 min on 16 vCPUs (AMD EPYC).", "r²SCAN single point with band energies (8 atoms, 784 k-points, bands at 198 k-points, spin-polarised): 18 s on 16 vCPUs (AMD EPYC).", "Together these used 3.5 vCPU-hours."]}}